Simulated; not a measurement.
{"formula": "Ti12CuSn3", "space_group": "Pmmm", "property": "electric field gradients and quadrupole couplings", "method": {"name": "r²SCAN", "program": "dft", "known_error": "In our tests on 74 crystals, none a known magnet or with a U, 83 quadrupole couplings lay typically 10% from the measured ones, but small ones can be far off, and in four salts with nearly degenerate d orbitals Fe's Mössbauer splittings were mostly 1.6 to 3 times too large."}, "notes": ["The gradients are for atoms at rest. Vzz is the tensor's principal value of largest size. A coupling is the size of eQVzz/h, for the isotope's tabulated quadrupole moment Q (Stone, IAEA, INDC(NDS)-0833, 2021). A site's number counts its element's sites in the structure's order.", "Spin–orbit coupling is left out, which can move the gradients at and beside Sn. In our tests it moved some heavy elements' by next to nothing, and Bi's in Bi₂Se₃ by over half.", "The gradients are those of the magnetic state, whose order, uneven filling of the orbitals or slight distortion can give a site a gradient or an asymmetry that the structure's symmetry forbids. Where it makes a site's atoms differ, the largest is given. An NQR line leaves out the hyperfine field of that order, which would split it.", "The remaining notes are on the crystal's structure and ground state.", "r²SCAN can give a metal moments that are too large, or that the real one lacks, and can choose the wrong order."], "caution": "The crystal's structure or ground state is in some doubt; see the notes after the results.", "values": {"sites": {"Ti1": {"Vzz_1e21_V_per_m2": 1.63, "asymmetry": 0.76, "isotope": "49Ti", "quadrupole_coupling_size_MHz": 9.74, "highest_NQR_line_MHz": 1.96}, "Ti2": {"Vzz_1e21_V_per_m2": 1.45, "asymmetry": 0.58, "isotope": "49Ti", "quadrupole_coupling_size_MHz": 8.65, "highest_NQR_line_MHz": 1.79}, "Ti3": {"Vzz_1e21_V_per_m2": 3.1, "asymmetry": 0.73, "isotope": "49Ti", "quadrupole_coupling_size_MHz": 18.5, "highest_NQR_line_MHz": 3.75}, "Ti4": {"Vzz_1e21_V_per_m2": 0.28, "asymmetry": 0.74, "isotope": "49Ti", "quadrupole_coupling_size_MHz": 1.69, "highest_NQR_line_MHz": 0.341}, "Ti5": {"Vzz_1e21_V_per_m2": 2.15, "asymmetry": 0.08, "isotope": "49Ti", "quadrupole_coupling_size_MHz": 12.9, "highest_NQR_line_MHz": 2.76}, "Cu": {"Vzz_1e21_V_per_m2": 0.8, "asymmetry": 0.11, "Vzz_axis": "along b", "isotope": "63Cu", "quadrupole_coupling_size_MHz": 4.23, "highest_NQR_line_MHz": 2.12}, "Sn1": {"Vzz_1e21_V_per_m2": 3.86, "asymmetry": 0.32}, "Sn2": {"Vzz_1e21_V_per_m2": -0.73, "asymmetry": 0.58}}}, "structure": {"cell": {"a": 5.178, "b": 5.197, "c": 10.345}, "sites": [["Ti", "2i", 0.2591, 0, 0], ["Ti", "2j", 0.2485, 0, 0.5], ["Ti", "2r", 0, 0.5, 0.1168], ["Ti", "2r", 0, 0.5, 0.3716], ["Ti", "4v", 0.5, 0.2567, 0.2388], ["Cu", "1f", 0.5, 0.5, 0], ["Sn", "1h", 0.5, 0.5, 0.5], ["Sn", "2q", 0, 0, 0.2499]], "relaxed_in": "r²SCAN", "starting_structure": "a calculated one from the Alexandria database"}, "ground_state": {"method": "r²SCAN", "program": "dft", "energy_above_hull_meV_per_atom": 35, "magnetic_order": "antiferromagnetic", "kind_of_order_is_decided_in_this_method": false}, "notes_on_the_results": {"notes": ["By Löwdin's projections, Cu's d orbitals hold 9.60 electrons, and dxy + dx²−y² − (dxz + dyz)/2 − dz² is +0.01, with z along the axis of Vzz. These counts move charge from anions to cations, so they compare only between sites with like neighbours, and to about 0.03 electron. A positive imbalance makes Vzz more positive, but uneven p orbitals, which aren't counted, often outweigh it.", "At Ti1, Ti2, Ti3, Ti4, Ti5, Sn1 and Sn2, a coarser mesh of k-points may change the gradient by up to a quarter, or by 0.04 × 10²¹ V/m² where it is small.", "The remaining notes are on the crystal's structure and ground state.", "The magnetic order is undecided, since the lowest states are too close to rank with confidence."]}, "run_times": {"this_property": ["r²SCAN single point with electric field gradients, 2 runs (32 atoms, spin-polarised): 2.6 min (120 k-points) and 3.7 min (192 k-points) on 16 vCPUs (Intel Xeon).", "r²SCAN single point (32 atoms, 150 k-points, spin-polarised): 84 s on 16 vCPUs (AMD EPYC).", "Together these used 2.0 vCPU-hours."]}}